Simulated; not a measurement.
{"formula": "Ca2Mg(PO4)2·2H2O", "space_group": "P-1", "property": "dielectric response", "method": {"name": "r²SCAN perturbation theory, at 0 K", "program": "dft"}, "notes": ["Any group that turns in the real crystal, and would add to the static permittivity, is held here in one orientation.", "The indices and the reflectance, at normal incidence, hold well below the gap and above the vibrations, and the polarisability is by Clausius and Mossotti's relation. A single permittivity is a mean over directions, and the single index and the reflectance follow from the mean electronic permittivity. The principal indices are listed lowest first, and the birefringence is their spread.", "Tensors have x along a and y in the plane of a and b, and a Born tensor is that of the atom at its site's listed position, with a row for each direction of the field. An element's sites are numbered in the structure's order.", "The listed frequencies are harmonic, at Γ and transverse, with each degenerate set given once. Stability away from Γ wasn't calculated.", "The remaining notes are on the crystal's structure and ground state.", "The gap in r²SCAN is typically 20 to 30% too narrow, by our tests."], "caution": "Some of these results are doubtful; see the notes after them.", "structure": {"cell": {"a": 5.438, "b": 5.718, "c": 6.779, "alpha": 107.44, "beta": 97.22, "gamma": 108.65}, "sites": [["Ca", "2i", 0.3479, 0.6987, 0.2391], ["Mg", "1a", 0, 0, 0], ["H", "2i", 0.0803, 0.1698, 0.6831], ["H", "2i", 0.1457, 0.1231, 0.3974], ["P", "2i", 0.3359, 0.6658, 0.7559], ["O", "2i", 0.0686, 0.9497, 0.2779], ["O", "2i", 0.1063, 0.666, 0.8719], ["O", "2i", 0.2799, 0.3769, 0.6144], ["O", "2i", 0.3655, 0.8425, 0.6244], ["O", "2i", 0.4038, 0.2543, 0.0713]], "relaxed_in": "r²SCAN", "starting_structure": "a measured one from the Crystallography Open Database"}, "values": {"static_permittivity": 8.11, "electronic_permittivity": 2.72, "ionic_permittivity": 5.39, "refractive_index": 1.65, "principal_refractive_indices": [1.631, 1.648, 1.673], "birefringence": 0.042, "reflectance_below_the_gap": 0.06, "electronic_polarisability_Å3_per_formula_unit": 16.1, "static_permittivity_tensor": [[7.43, 0.22, -0.78], [0.22, 8.43, -0.13], [-0.78, -0.13, 8.47]], "electronic_permittivity_tensor": [[2.67, 0.02, -0.01], [0.02, 2.79, 0.02], [-0.01, 0.02, 2.71]], "born_charges_e": [{"site": "Ca", "mean": 2.43, "tensor": [[2.42, -0.1, 0.03], [-0.07, 2.44, -0.04], [-0.07, -0.1, 2.42]]}, {"site": "Mg", "mean": 2.16, "tensor": [[2.4, -0.04, -0.06], [0.01, 2.05, 0.01], [0.09, 0.18, 2.05]]}, {"site": "H1", "mean": 0.77, "tensor": [[0.68, 0.51, -0.08], [0.56, 1.28, -0.24], [-0.02, -0.13, 0.35]]}, {"site": "H2", "mean": 0.76, "tensor": [[0.4, -0.01, 0.03], [0.02, 0.81, 0.56], [0.06, 0.58, 1.06]]}, {"site": "P", "mean": 3.34, "tensor": [[3.23, 0, -0.08], [-0.15, 3.56, -0.02], [-0.09, -0.06, 3.23]]}, {"site": "O1", "mean": -1.41, "tensor": [[-1.25, -0.14, 0.03], [-0.25, -1.69, -0.08], [-0.02, -0.21, -1.28]]}, {"site": "O2", "mean": -1.73, "tensor": [[-2.2, -0.2, 0.41], [-0.13, -1.41, 0.02], [0.39, 0.04, -1.57]]}, {"site": "O3", "mean": -1.83, "tensor": [[-1.42, 0.01, 0.09], [0.09, -2.36, -0.57], [0.12, -0.61, -1.72]]}, {"site": "O4", "mean": -1.69, "tensor": [[-1.13, -0.05, 0.02], [-0.03, -2.2, 0.46], [0.05, 0.44, -1.73]]}, {"site": "O5", "mean": -1.72, "tensor": [[-1.93, 0, -0.42], [-0.05, -1.44, -0.11], [-0.45, -0.04, -1.78]]}], "infrared_active_frequencies_cm-1": [138, 168, 196, 207, 235, 248, 280, 288, 304, 332, 359, 438, 451, 544, 563, 575, 582, 815, 937, 944, 965, 991, 1018, 1095, 1622, 3004, 3205], "permittivity_that_each_adds": [0.6, 0.4, 0.71, 0.42, 0.4, 0.47, 0.5, 0.13, 0.33, 0.23, 0.2, 0.0, 0.0, 0.13, 0.09, 0.05, 0.02, 0.05, 0.02, 0.15, 0.18, 0.11, 0.02, 0.09, 0.01, 0.04, 0.04], "other_optical_frequencies_cm-1": [107, 129, 155, 186, 193, 219, 224, 257, 270, 310, 334, 419, 429, 460, 555, 593, 597, 773, 906, 926, 946, 986, 1010, 1098, 1753, 2942, 3209], "highest_polar_longitudinal_frequency_cm-1": 3288}, "measured": ["Measured: refractive index 1.657 (collinsite, single crystal, at 589 nm, greatest principal value, may contain some Fe).", "Measured: refractive index 1.642 (collinsite, single crystal, at 589 nm, middle principal value, may contain some Fe)."], "ground_state": {"method": "r²SCAN", "program": "dft", "energy_above_hull_meV_per_atom": 0, "magnetic_order": "none"}, "notes_on_the_results": {"notes": ["Of the 5.39 that the ions add to the mean permittivity, 0.71 comes from the vibration at 196 cm⁻¹ (kinetic energy 57% Ca and 36% O), 0.60 from that at 138 cm⁻¹ (44% O, 40% Ca and 12% Mg) and 0.50 from that at 280 cm⁻¹ (76% Mg and 22% O). The polar vibrations' mean frequency, weighted by what each adds and taken over inverse squares, is 226 cm⁻¹.", "The lowest optical vibration's kinetic energy is 53% Ca and 39% O, and the highest one's 95% H.", "A proton lies in a short hydrogen bond, which harmonic vibrations describe poorly.", "The structure's symmetry forbids piezoelectricity."], "on_the_method": {"known_error": "In our tests against measurements, in r²SCAN, electronic permittivities of main-group and closed-shell compounds were typically 4% too high (65 crystals), and static ones under 20 were 4% off (85, mostly measured at room temperature), but no tested crystal was molecular or hydrogen-bonded."}}, "run_times": {"this_property": ["r²SCAN DFPT Γ-point phonons, permittivity and Born charges with their ground state (19 atoms, 60 k-points, further k-points of its own for the field's response): 32 s on 16 vCPUs (AMD EPYC)."]}}